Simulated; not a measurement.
{"material": "amorphous Hf₀.₈Sr₀.₂O₁.₈ on 4H-SiC", "family": "amorphous insulators on GaN and silicon carbide", "design": {"channel": "4H-SiC", "host": "Hf", "guest": "Sr", "share": 0.2, "nitrogen": 0}, "what": "one periodic stack of amorphous Hf₀.₈Sr₀.₂O₁.₈ and 4H-SiC(0001), with two interfaces", "formula": "Hf28Sr7C120H24O75Si120", "method": "Quenched from the melt with the learned potential PET-MAD, and partly relaxed in r²SCAN with the channel's inner planes held. The barriers use this stack's line-up, HSE06 edges for the channel, and dielectric-dependent PBE0 edges for the vibrating glass. The channel is two mirrored halves, whose backs are capped with hydrogen and face each other across a gap.", "check_against_measurements": {"summary": "Barriers for holes were compared with 18 photoemission values from three groups, mostly of simple oxides on GaN. A change of insulator within one group's values was 0.63 eV off, against 1.03 eV for predicting no change, but among the metal oxides alone it was hardly better than predicting no change. Barriers for electrons failed the same check (1.6 eV off, no better than no change), and oxynitrides, the interface's own dipole and the other properties are unchecked.", "properties": {"barrier for holes": {"bar": "missed, with an error in a change of 0.63 eV, where 0.5 was allowed and predicting no change gives 1.03", "least_change_taken_as_resolved": "0.65 eV"}}, "failed": {"barrier for electrons": "an error in a change of 1.63 eV, against a bar of 0.50 and 1.60 for predicting no change"}}, "known_limit": "Against 12 measured cases on GaN and SiC, ten of this method's conduction edges were within about 0.8 eV, as often high as low. MgO's was about 3 eV too low, and that of an oxide of Al and Ti 1.5 eV too high. So a change in the barrier for electrons between insulators was no better than predicting none.", "caveats": ["By our own rule, a cell is partly crystallised if its cations' strongest Bragg peak is over half a perfect crystal's. Glassy ones have 0.15 to 0.4 of it, and some lie between.", "The hybrid's gaps of these glasses can miss those of real films by about 2 eV either way. Silica's is 9.9 eV against a measured 8.9 (Afanas'ev and Stesmans, 2000), and MgO's barriers on GaN are 2.3 eV for holes and 0.1 for electrons, against a measured 1.2 and 2.8 (Supardan and colleagues, 2019)."], "against_photoemission": "This very pair wasn't compared. In the check's HfO₂ on 4H-SiC, the insulator's conduction edge over the channel's valence edge is 0.23 eV above one group's measured value, and the barrier for holes is 0.57 eV above one group's measured value. This design may miss by another amount.", "quench_ps": 13.8, "partly_crystallised": false, "strongest_bragg_peak_of_the_cations": 0.274, "barriers_ev": {"electrons": 1.145, "holes": 2.056}, "r2scan_gap_at_one_k_point_ev": 2.759, "largest_force_left_ev_angstrom": 0.054, "structure_from_learned_potential": {"lattice_angstrom": [[9.228, 5.328, 0.0], [-9.228, 5.328, 0.0], [0.0, 0.0, 45.934]], "sites_fractional": [["Si", 0.9991, 0.498, 0.5961], ["Si", 0.1689, 0.8346, 0.5961], ["Si", 0.0017, 0.9988, 0.5975], ["Si", 0.1663, 0.3321, 0.5964], ["Si", 0.3338, 0.6658, 0.596], ["Si", 0.3388, 0.1685, 0.5992], ["Si", 0.5009, 0.4991, 0.596], ["Si", 0.6679, 0.8333, 0.5961], ["Si", 0.5017, 0.9995, 0.5967], ["Si", 0.6677, 0.3345, 0.5974], ["Si", 0.8341, 0.6665, 0.5957], ["Si", 0.8346, 0.1654, 0.5968], ["C", 0.1671, 0.6654, 0.583], ["C", 0.336, 0.0023, 0.5835], ["C", 0.1696, 0.1659, 0.5844], ["C", 0.3339, 0.4993, 0.583], ["C", 0.5008, 0.832, 0.5829], ["C", 0.5012, 0.3335, 0.5832], ["C", 0.6662, 0.6666, 0.5827], ["C", 0.8345, 0.9993, 0.5833], ["C", 0.6687, 0.1674, 0.5837], ["C", 0.8342, 0.4994, 0.583], ["C", 0.0014, 0.8337, 0.583], ["C", 0.9997, 0.3318, 0.5829], ["Si", 0.1666, 0.6664, 0.5417], ["Si", 0.3338, 0.001, 0.5422], ["Si", 0.1675, 0.1663, 0.5425], ["Si", 0.3335, 0.4999, 0.5417], ["Si", 0.5001, 0.8331, 0.5417], ["Si", 0.4998, 0.333, 0.542], ["Si", 0.6663, 0.6666, 0.5416], ["Si", 0.8335, 0.9999, 0.5419], ["Si", 0.667, 0.167, 0.5422], ["Si", 0.8333, 0.4997, 0.5418], ["Si", 0.0003, 0.8337, 0.5419], ["Si", 0.9997, 0.3329, 0.5417], ["C", 0.1667, 0.5, 0.5282], ["C", 0.3333, 0.8333, 0.5282], ["C", 0.1667, 1.0, 0.5282], ["C", 0.3333, 0.3333, 0.5282], ["C", 0.5, 0.6667, 0.5282], ["C", 0.5, 0.1667, 0.5282], ["C", 0.6667, 0.5, 0.5282], ["C", 0.8333, 0.8333, 0.5282], ["C", 0.6667, 1.0, 0.5282], ["C", 0.8333, 0.3333, 0.5282], ["C", 0.0, 0.6667, 0.5282], ["C", 0.0, 0.1667, 0.5282], ["Si", 0.1667, 0.5, 0.487], ["Si", 0.3333, 0.8333, 0.487], ["Si", 0.1667, 1.0, 0.487], ["Si", 0.3333, 0.3333, 0.487], ["Si", 0.5, 0.6667, 0.487], ["Si", 0.5, 0.1667, 0.487], ["Si", 0.6667, 0.5, 0.487], ["Si", 0.8333, 0.8333, 0.487], ["Si", 0.6667, 1.0, 0.487], ["Si", 0.8333, 0.3333, 0.487], ["Si", 0.0, 0.6667, 0.487], ["Si", 0.0, 0.1667, 0.487], ["C", 0.1667, 0.6667, 0.4732], ["C", 0.3333, 0.0, 0.4732], ["C", 0.1667, 0.1667, 0.4732], ["C", 0.3333, 0.5, 0.4732], ["C", 0.5, 0.8333, 0.4732], ["C", 0.5, 0.3333, 0.4732], ["C", 0.6667, 0.6667, 0.4732], ["C", 0.8333, 0.0, 0.4732], ["C", 0.6667, 0.1667, 0.4732], ["C", 0.8333, 0.5, 0.4732], ["C", 0.0, 0.8333, 0.4732], ["C", 0.0, 0.3333, 0.4732], ["Si", 0.1667, 0.6667, 0.4321], ["Si", 0.3333, 0.0, 0.4321], ["Si", 0.1667, 0.1667, 0.4321], ["Si", 0.3333, 0.5, 0.4321], ["Si", 0.5, 0.8333, 0.4321], ["Si", 0.5, 0.3333, 0.4321], ["Si", 0.6667, 0.6667, 0.4321], ["Si", 0.8333, 0.0, 0.4321], ["Si", 0.6667, 0.1667, 0.4321], ["Si", 0.8333, 0.5, 0.4321], ["Si", 0.0, 0.8333, 0.4321], ["Si", 0.0, 0.3333, 0.4321], ["C", 1.0, 0.5, 0.4186], ["C", 0.1667, 0.8333, 0.4186], ["C", 0.0, 0.0, 0.4186], ["C", 0.1667, 0.3333, 0.4186], ["C", 0.3333, 0.6667, 0.4186], ["C", 0.3333, 0.1667, 0.4186], ["C", 0.5, 0.5, 0.4186], ["C", 0.6667, 0.8333, 0.4186], ["C", 0.5, 1.0, 0.4186], ["C", 0.6667, 0.3333, 0.4186], ["C", 0.8333, 0.6667, 0.4186], ["C", 0.8333, 0.1667, 0.4186], ["Si", 1.0, 0.5, 0.3773], ["Si", 0.1667, 0.8333, 0.3773], ["Si", 0.0, 0.0, 0.3773], ["Si", 0.1667, 0.3333, 0.3773], ["Si", 0.3333, 0.6667, 0.3773], ["Si", 0.3333, 0.1667, 0.3773], ["Si", 0.5, 0.5, 0.3773], ["Si", 0.6667, 0.8333, 0.3773], ["Si", 0.5, 1.0, 0.3773], ["Si", 0.6667, 0.3333, 0.3773], ["Si", 0.8333, 0.6667, 0.3773], ["Si", 0.8333, 0.1667, 0.3773], ["C", 0.1667, 0.6667, 0.3636], ["C", 0.3333, 0.0, 0.3636], ["C", 0.1667, 0.1667, 0.3636], ["C", 0.3333, 0.5, 0.3636], ["C", 0.5, 0.8333, 0.3636], ["C", 0.5, 0.3333, 0.3636], ["C", 0.6667, 0.6667, 0.3636], ["C", 0.8333, 0.0, 0.3636], ["C", 0.6667, 0.1667, 0.3636], ["C", 0.8333, 0.5, 0.3636], ["C", 0.0, 0.8333, 0.3636], ["C", 0.0, 0.3333, 0.3636], ["H", 0.1667, 0.6667, 0.3403], ["H", 0.3333, 0.0, 0.3403], ["H", 0.1667, 0.1667, 0.3403], ["H", 0.3333, 0.5, 0.3403], ["H", 0.5, 0.8333, 0.3403], ["H", 0.5, 0.3333, 0.3403], ["H", 0.6667, 0.6667, 0.3403], ["H", 0.8333, 0.0, 0.3403], ["H", 0.6667, 0.1667, 0.3403], ["H", 0.8333, 0.5, 0.3403], ["H", 0.0, 0.8333, 0.3403], ["H", 0.0, 0.3333, 0.3403], ["Si", 0.9919, 0.4982, 0.0014], ["Si", 0.1694, 0.8273, 0.9994], ["Si", 0.0023, 0.0142, 0.9991], ["Si", 0.1668, 0.3421, 0.9999], ["Si", 0.3381, 0.6669, 0.0003], ["Si", 0.3293, 0.1652, 0.9992], ["Si", 0.4999, 0.5003, 0.0002], ["Si", 0.6697, 0.8381, 0.0006], ["Si", 0.5007, 0.0041, 0.9984], ["Si", 0.658, 0.3309, 0.999], ["Si", 0.8371, 0.6772, 0.998], ["Si", 0.8317, 0.1698, 0.9993], ["C", 0.1667, 0.6619, 0.0138], ["C", 0.3327, 0.9988, 0.0128], ["C", 0.1684, 0.1744, 0.0134], ["C", 0.3352, 0.5025, 0.0141], ["C", 0.5009, 0.8369, 0.0128], ["C", 0.4955, 0.332, 0.0136], ["C", 0.6679, 0.6701, 0.0133], ["C", 0.8332, 0.0042, 0.0137], ["C", 0.6656, 0.1688, 0.0131], ["C", 0.8271, 0.5025, 0.0127], ["C", 0.0058, 0.8419, 0.0119], ["C", 0.9966, 0.334, 0.0139], ["Si", 0.1669, 0.6657, 0.0549], ["Si", 0.3333, 0.9998, 0.0543], ["Si", 0.1672, 0.168, 0.0545], ["Si", 0.3335, 0.5002, 0.055], ["Si", 0.5, 0.8341, 0.0546], ["Si", 0.4991, 0.333, 0.0546], ["Si", 0.6673, 0.6673, 0.0545], ["Si", 0.8334, 0.0007, 0.0548], ["Si", 0.6665, 0.1671, 0.0545], ["Si", 0.8316, 0.5003, 0.0543], ["Si", 0.0012, 0.8352, 0.0539], ["Si", 0.9992, 0.3331, 0.0549], ["C", 0.1667, 0.5, 0.0684], ["C", 0.3333, 0.8333, 0.0684], ["C", 0.1667, 1.0, 0.0684], ["C", 0.3333, 0.3333, 0.0684], ["C", 0.5, 0.6667, 0.0684], ["C", 0.5, 0.1667, 0.0684], ["C", 0.6667, 0.5, 0.0684], ["C", 0.8333, 0.8333, 0.0684], ["C", 0.6667, 1.0, 0.0684], ["C", 0.8333, 0.3333, 0.0684], ["C", 0.0, 0.6667, 0.0684], ["C", 0.0, 0.1667, 0.0684], ["Si", 0.1667, 0.5, 0.1096], ["Si", 0.3333, 0.8333, 0.1096], ["Si", 0.1667, 1.0, 0.1096], ["Si", 0.3333, 0.3333, 0.1096], ["Si", 0.5, 0.6667, 0.1096], ["Si", 0.5, 0.1667, 0.1096], ["Si", 0.6667, 0.5, 0.1096], ["Si", 0.8333, 0.8333, 0.1096], ["Si", 0.6667, 1.0, 0.1096], ["Si", 0.8333, 0.3333, 0.1096], ["Si", 0.0, 0.6667, 0.1096], ["Si", 0.0, 0.1667, 0.1096], ["C", 0.1667, 0.6667, 0.1234], ["C", 0.3333, 0.0, 0.1234], ["C", 0.1667, 0.1667, 0.1234], ["C", 0.3333, 0.5, 0.1234], ["C", 0.5, 0.8333, 0.1234], ["C", 0.5, 0.3333, 0.1234], ["C", 0.6667, 0.6667, 0.1234], ["C", 0.8333, 0.0, 0.1234], ["C", 0.6667, 0.1667, 0.1234], ["C", 0.8333, 0.5, 0.1234], ["C", 0.0, 0.8333, 0.1234], ["C", 0.0, 0.3333, 0.1234], ["Si", 0.1667, 0.6667, 0.1645], ["Si", 0.3333, 0.0, 0.1645], ["Si", 0.1667, 0.1667, 0.1645], ["Si", 0.3333, 0.5, 0.1645], ["Si", 0.5, 0.8333, 0.1645], ["Si", 0.5, 0.3333, 0.1645], ["Si", 0.6667, 0.6667, 0.1645], ["Si", 0.8333, 0.0, 0.1645], ["Si", 0.6667, 0.1667, 0.1645], ["Si", 0.8333, 0.5, 0.1645], ["Si", 0.0, 0.8333, 0.1645], ["Si", 0.0, 0.3333, 0.1645], ["C", 1.0, 0.5, 0.178], ["C", 0.1667, 0.8333, 0.178], ["C", 0.0, 0.0, 0.178], ["C", 0.1667, 0.3333, 0.178], ["C", 0.3333, 0.6667, 0.178], ["C", 0.3333, 0.1667, 0.178], ["C", 0.5, 0.5, 0.178], ["C", 0.6667, 0.8333, 0.178], ["C", 0.5, 1.0, 0.178], ["C", 0.6667, 0.3333, 0.178], ["C", 0.8333, 0.6667, 0.178], ["C", 0.8333, 0.1667, 0.178], ["Si", 1.0, 0.5, 0.2193], ["Si", 0.1667, 0.8333, 0.2193], ["Si", 0.0, 0.0, 0.2193], ["Si", 0.1667, 0.3333, 0.2193], ["Si", 0.3333, 0.6667, 0.2193], ["Si", 0.3333, 0.1667, 0.2193], ["Si", 0.5, 0.5, 0.2193], ["Si", 0.6667, 0.8333, 0.2193], ["Si", 0.5, 1.0, 0.2193], ["Si", 0.6667, 0.3333, 0.2193], ["Si", 0.8333, 0.6667, 0.2193], ["Si", 0.8333, 0.1667, 0.2193], ["C", 0.1667, 0.6667, 0.233], ["C", 0.3333, 0.0, 0.233], ["C", 0.1667, 0.1667, 0.233], ["C", 0.3333, 0.5, 0.233], ["C", 0.5, 0.8333, 0.233], ["C", 0.5, 0.3333, 0.233], ["C", 0.6667, 0.6667, 0.233], ["C", 0.8333, 0.0, 0.233], ["C", 0.6667, 0.1667, 0.233], ["C", 0.8333, 0.5, 0.233], ["C", 0.0, 0.8333, 0.233], ["C", 0.0, 0.3333, 0.233], ["H", 0.1667, 0.6667, 0.2563], ["H", 0.3333, 0.0, 0.2563], ["H", 0.1667, 0.1667, 0.2563], ["H", 0.3333, 0.5, 0.2563], ["H", 0.5, 0.8333, 0.2563], ["H", 0.5, 0.3333, 0.2563], ["H", 0.6667, 0.6667, 0.2563], ["H", 0.8333, 0.0, 0.2563], ["H", 0.6667, 0.1667, 0.2563], ["H", 0.8333, 0.5, 0.2563], ["H", 0.0, 0.8333, 0.2563], ["H", 0.0, 0.3333, 0.2563], ["O", 0.3398, 0.3154, 0.7532], ["O", 0.8533, 0.0669, 0.9117], ["O", 0.6693, 0.8343, 0.6334], ["Hf", 0.6826, 0.6602, 0.6597], ["O", 0.151, 0.4964, 0.6784], ["O", 0.8191, 0.6642, 0.6307], ["O", 0.9162, 0.5262, 0.7338], ["O", 0.1731, 0.7943, 0.9643], ["O", 0.2295, 0.8025, 0.7896], ["O", 0.5644, 0.8945, 0.7994], ["Sr", 0.9411, 0.8977, 0.8454], ["Hf", 0.5206, 0.3072, 0.6647], ["O", 0.6367, 0.4044, 0.7663], ["O", 0.3685, 0.3505, 0.683], ["Hf", 0.6172, 0.5232, 0.8706], ["O", 0.4836, 0.2928, 0.8947], ["Hf", 0.6377, 0.1205, 0.7119], ["Hf", 0.9271, 0.3826, 0.7595], ["O", 0.6617, 0.3369, 0.6327], ["O", 0.9865, 0.1745, 0.6829], ["O", 0.6704, 0.5136, 0.6879], ["O", 0.5035, 0.962, 0.74], ["Hf", 0.165, 0.2878, 0.7742], ["O", 0.6392, 0.6147, 0.9099], ["Sr", 0.2081, 0.9898, 0.684], ["Hf", 0.9495, 0.2281, 0.8379], ["O", 0.8458, 0.2974, 0.8632], ["O", 0.6321, 0.1564, 0.9121], ["O", 0.5231, 0.1403, 0.8045], ["Hf", 0.9961, 0.5033, 0.8761], ["O", 0.9807, 0.5003, 0.9653], ["O", 0.2474, 0.4921, 0.7939], ["Hf", 0.437, 0.9593, 0.7799], ["O", 0.833, 0.1687, 0.9632], ["O", 0.5001, 0.5078, 0.9649], ["Hf", 0.4496, 0.2621, 0.7846], ["O", 0.955, 0.2425, 0.7946], ["O", 0.466, 0.9409, 0.8604], ["O", 0.7904, 0.0118, 0.8367], ["Hf", 0.4704, 0.1655, 0.9327], ["O", 0.1707, 0.8299, 0.6312], ["Hf", 0.5438, 0.6758, 0.9384], ["O", 0.6433, 0.7054, 0.85], ["Sr", 0.0828, 0.9183, 0.9365], ["O", 0.8128, 0.5279, 0.8784], ["Sr", 0.5057, 0.5305, 0.7305], ["O", 0.7642, 0.1895, 0.7472], ["Hf", 0.1411, 0.6735, 0.6594], ["O", 0.5306, 0.8221, 0.9137], ["O", 0.3343, 0.6653, 0.6327], ["Sr", 0.7802, 0.5033, 0.9327], ["O", 0.1169, 0.7, 0.8507], ["O", 0.0067, 0.0511, 0.9642], ["Hf", 0.3156, 0.473, 0.6612], ["O", 0.3195, 0.823, 0.6807], ["O", 0.0531, 0.4242, 0.9135], ["Hf", 0.0206, 0.2155, 0.9344], ["O", 0.9707, 0.5149, 0.7945], ["O", 0.2214, 0.0149, 0.8606], ["O", 0.9258, 0.7793, 0.7992], ["O", 0.8485, 0.6985, 0.9631], ["O", 0.7921, 0.2953, 0.6882], ["Hf", 0.4909, 0.8445, 0.6613], ["Hf", 0.4158, 0.5171, 0.8206], ["Hf", 0.67, 0.0163, 0.932], ["O", 0.3159, 0.2981, 0.8099], ["O", 0.3574, 0.1782, 0.635], ["O", 0.0545, 0.0628, 0.7753], ["O", 0.631, 0.314, 0.9637], ["O", 0.4997, 0.5011, 0.6328], ["O", 0.1578, 0.3632, 0.9647], ["O", 0.0879, 0.3648, 0.7441], ["Hf", 0.2658, 0.2186, 0.8748], ["O", 0.6699, 0.8449, 0.964], ["Hf", 0.1642, 0.6121, 0.8137], ["O", 0.8449, 0.163, 0.633], ["Hf", 0.1563, 0.6064, 0.9422], ["O", 0.012, 0.7114, 0.6808], ["O", 0.0587, 0.8544, 0.7313], ["Hf", 0.5756, 0.8547, 0.841], ["O", 0.3231, 0.1486, 0.9637], ["O", 0.3167, 0.9893, 0.9128], ["O", 0.9991, 0.4937, 0.6324], ["O", 0.3763, 0.6764, 0.8343], ["Hf", 0.9523, 0.325, 0.6649], ["Hf", 0.7336, 0.5908, 0.7883], ["O", 0.124, 0.6954, 0.9064], ["O", 0.9937, 0.9958, 0.6331], ["Hf", 0.1016, 0.9043, 0.772], ["Sr", 0.792, 0.9921, 0.7727], ["O", 0.1673, 0.3428, 0.6319], ["O", 0.5052, 0.9856, 0.6317], ["O", 0.1652, 0.1847, 0.9116], ["O", 0.0989, 0.4501, 0.8455], ["O", 0.7603, 0.6877, 0.7474], ["O", 0.4848, 0.1546, 0.6926], ["O", 0.3161, 0.0592, 0.7674], ["O", 0.823, 0.8246, 0.6845], ["O", 0.6667, 0.9859, 0.6843], ["Hf", 0.27, 0.871, 0.8764], ["Hf", 0.8566, 0.0013, 0.6621], ["O", 0.0844, 0.1678, 0.8523], ["O", 0.6132, 0.4564, 0.8263], ["O", 0.3472, 0.6617, 0.9629], ["O", 0.3941, 0.4331, 0.8629], ["Sr", 0.6009, 0.2062, 0.8571], ["Hf", 0.8826, 0.6689, 0.7161], ["O", 0.561, 0.6134, 0.7884], ["O", 0.4943, 0.6596, 0.6782], ["O", 0.5112, 0.0157, 0.9625]]}, "structure_after_r2scan": {"lattice_angstrom": [[9.228, 5.328, 0.0], [-9.228, 5.328, 0.0], [0.0, 0.0, 45.934]], "sites_fractional": [["Si", 0.9986, 0.4972, 0.5961], ["Si", 0.1681, 0.8336, 0.5963], ["Si", 0.0015, 0.998, 0.5974], ["Si", 0.1659, 0.3314, 0.5964], ["Si", 0.3335, 0.665, 0.596], ["Si", 0.338, 0.1672, 0.5991], ["Si", 0.5006, 0.4981, 0.596], ["Si", 0.6676, 0.8325, 0.5961], ["Si", 0.5011, 0.9984, 0.5968], ["Si", 0.6673, 0.3334, 0.5974], ["Si", 0.8337, 0.6655, 0.5959], ["Si", 0.834, 0.1647, 0.5968], ["C", 0.1667, 0.6648, 0.5831], ["C", 0.3353, 0.0009, 0.5836], ["C", 0.1691, 0.1653, 0.5844], ["C", 0.3337, 0.4986, 0.5831], ["C", 0.5006, 0.8314, 0.5829], ["C", 0.5007, 0.3326, 0.5833], ["C", 0.666, 0.6659, 0.5827], ["C", 0.8342, 0.9986, 0.5833], ["C", 0.6679, 0.1663, 0.5837], ["C", 0.8338, 0.4988, 0.583], ["C", 0.001, 0.8328, 0.583], ["C", 0.9994, 0.3312, 0.5829], ["Si", 0.1665, 0.6662, 0.5418], ["Si", 0.3337, 0.0008, 0.5423], ["Si", 0.1674, 0.1661, 0.5425], ["Si", 0.3334, 0.4997, 0.5418], ["Si", 0.5001, 0.8328, 0.5417], ["Si", 0.4997, 0.3328, 0.5421], ["Si", 0.6662, 0.6665, 0.5417], ["Si", 0.8334, 0.9997, 0.5419], ["Si", 0.6669, 0.1667, 0.5422], ["Si", 0.8332, 0.4995, 0.5419], ["Si", 0.0002, 0.8335, 0.5419], ["Si", 0.9995, 0.3327, 0.5418], ["C", 0.1667, 0.5, 0.5282], ["C", 0.3333, 0.8333, 0.5282], ["C", 0.1667, 1.0, 0.5282], ["C", 0.3333, 0.3333, 0.5282], ["C", 0.5, 0.6667, 0.5282], ["C", 0.5, 0.1667, 0.5282], ["C", 0.6667, 0.5, 0.5282], ["C", 0.8333, 0.8333, 0.5282], ["C", 0.6667, 1.0, 0.5282], ["C", 0.8333, 0.3333, 0.5282], ["C", 0.0, 0.6667, 0.5282], ["C", 0.0, 0.1667, 0.5282], ["Si", 0.1667, 0.5, 0.487], ["Si", 0.3333, 0.8333, 0.487], ["Si", 0.1667, 1.0, 0.487], ["Si", 0.3333, 0.3333, 0.487], ["Si", 0.5, 0.6667, 0.487], ["Si", 0.5, 0.1667, 0.487], ["Si", 0.6667, 0.5, 0.487], ["Si", 0.8333, 0.8333, 0.487], ["Si", 0.6667, 1.0, 0.487], ["Si", 0.8333, 0.3333, 0.487], ["Si", 0.0, 0.6667, 0.487], ["Si", 0.0, 0.1667, 0.487], ["C", 0.1667, 0.6667, 0.4732], ["C", 0.3333, 0.0, 0.4732], ["C", 0.1667, 0.1667, 0.4732], ["C", 0.3333, 0.5, 0.4732], ["C", 0.5, 0.8333, 0.4732], ["C", 0.5, 0.3333, 0.4732], ["C", 0.6667, 0.6667, 0.4732], ["C", 0.8333, 0.0, 0.4732], ["C", 0.6667, 0.1667, 0.4732], ["C", 0.8333, 0.5, 0.4732], ["C", 0.0, 0.8333, 0.4732], ["C", 0.0, 0.3333, 0.4732], ["Si", 0.1667, 0.6667, 0.4321], ["Si", 0.3333, 0.0, 0.4321], ["Si", 0.1667, 0.1667, 0.4321], ["Si", 0.3333, 0.5, 0.4321], ["Si", 0.5, 0.8333, 0.4321], ["Si", 0.5, 0.3333, 0.4321], ["Si", 0.6667, 0.6667, 0.4321], ["Si", 0.8333, 0.0, 0.4321], ["Si", 0.6667, 0.1667, 0.4321], ["Si", 0.8333, 0.5, 0.4321], ["Si", 0.0, 0.8333, 0.4321], ["Si", 0.0, 0.3333, 0.4321], ["C", 1.0, 0.5, 0.4186], ["C", 0.1667, 0.8333, 0.4186], ["C", 0.0, 0.0, 0.4186], ["C", 0.1667, 0.3333, 0.4186], ["C", 0.3333, 0.6667, 0.4186], ["C", 0.3333, 0.1667, 0.4186], ["C", 0.5, 0.5, 0.4186], ["C", 0.6667, 0.8333, 0.4186], ["C", 0.5, 1.0, 0.4186], ["C", 0.6667, 0.3333, 0.4186], ["C", 0.8333, 0.6667, 0.4186], ["C", 0.8333, 0.1667, 0.4186], ["Si", 1.0, 0.5, 0.3773], ["Si", 0.1667, 0.8333, 0.3773], ["Si", 0.0, 0.0, 0.3773], ["Si", 0.1667, 0.3333, 0.3773], ["Si", 0.3333, 0.6667, 0.3773], ["Si", 0.3333, 0.1667, 0.3773], ["Si", 0.5, 0.5, 0.3773], ["Si", 0.6667, 0.8333, 0.3773], ["Si", 0.5, 1.0, 0.3773], ["Si", 0.6667, 0.3333, 0.3773], ["Si", 0.8333, 0.6667, 0.3773], ["Si", 0.8333, 0.1667, 0.3773], ["C", 0.1667, 0.6667, 0.3636], ["C", 0.3333, 0.0, 0.3636], ["C", 0.1667, 0.1667, 0.3636], ["C", 0.3333, 0.5, 0.3636], ["C", 0.5, 0.8333, 0.3636], ["C", 0.5, 0.3333, 0.3636], ["C", 0.6667, 0.6667, 0.3636], ["C", 0.8333, 0.0, 0.3636], ["C", 0.6667, 0.1667, 0.3636], ["C", 0.8333, 0.5, 0.3636], ["C", 0.0, 0.8333, 0.3636], ["C", 0.0, 0.3333, 0.3636], ["H", 0.1667, 0.6667, 0.3403], ["H", 0.3333, 0.0, 0.3403], ["H", 0.1667, 0.1667, 0.3403], ["H", 0.3333, 0.5, 0.3403], ["H", 0.5, 0.8333, 0.3403], ["H", 0.5, 0.3333, 0.3403], ["H", 0.6667, 0.6667, 0.3403], ["H", 0.8333, 0.0, 0.3403], ["H", 0.6667, 0.1667, 0.3403], ["H", 0.8333, 0.5, 0.3403], ["H", 0.0, 0.8333, 0.3403], ["H", 0.0, 0.3333, 0.3403], ["Si", 0.9917, 0.497, 0.0016], ["Si", 0.1682, 0.8266, 0.9995], ["Si", 0.0016, 0.0117, 0.9993], ["Si", 0.1663, 0.3399, 0.0003], ["Si", 0.3371, 0.6654, 0.0004], ["Si", 0.3288, 0.1638, 0.9995], ["Si", 0.499, 0.4989, 0.0006], ["Si", 0.6686, 0.836, 0.0008], ["Si", 0.5001, 0.0027, 0.9989], ["Si", 0.6577, 0.3297, 0.9992], ["Si", 0.8359, 0.6754, 0.9981], ["Si", 0.8313, 0.1682, 0.9997], ["C", 0.1662, 0.6614, 0.0138], ["C", 0.332, 0.9975, 0.0129], ["C", 0.1677, 0.1725, 0.0136], ["C", 0.3345, 0.5013, 0.0143], ["C", 0.5002, 0.8355, 0.0129], ["C", 0.4952, 0.3311, 0.0137], ["C", 0.6672, 0.6687, 0.0134], ["C", 0.8325, 0.0023, 0.0137], ["C", 0.6655, 0.1677, 0.0133], ["C", 0.8269, 0.5013, 0.0127], ["C", 0.0047, 0.8401, 0.0119], ["C", 0.9964, 0.333, 0.0141], ["Si", 0.1669, 0.6655, 0.0549], ["Si", 0.3331, 0.9994, 0.0543], ["Si", 0.1672, 0.1678, 0.0546], ["Si", 0.3333, 0.5, 0.055], ["Si", 0.4998, 0.8337, 0.0546], ["Si", 0.4989, 0.3327, 0.0547], ["Si", 0.6671, 0.667, 0.0546], ["Si", 0.8333, 0.0003, 0.0548], ["Si", 0.6665, 0.1669, 0.0545], ["Si", 0.8313, 0.5, 0.0543], ["Si", 0.0012, 0.8351, 0.0539], ["Si", 0.999, 0.3328, 0.0549], ["C", 0.1667, 0.5, 0.0684], ["C", 0.3333, 0.8333, 0.0684], ["C", 0.1667, 1.0, 0.0684], ["C", 0.3333, 0.3333, 0.0684], ["C", 0.5, 0.6667, 0.0684], ["C", 0.5, 0.1667, 0.0684], ["C", 0.6667, 0.5, 0.0684], ["C", 0.8333, 0.8333, 0.0684], ["C", 0.6667, 1.0, 0.0684], ["C", 0.8333, 0.3333, 0.0684], ["C", 0.0, 0.6667, 0.0684], ["C", 0.0, 0.1667, 0.0684], ["Si", 0.1667, 0.5, 0.1096], ["Si", 0.3333, 0.8333, 0.1096], ["Si", 0.1667, 1.0, 0.1096], ["Si", 0.3333, 0.3333, 0.1096], ["Si", 0.5, 0.6667, 0.1096], ["Si", 0.5, 0.1667, 0.1096], ["Si", 0.6667, 0.5, 0.1096], ["Si", 0.8333, 0.8333, 0.1096], ["Si", 0.6667, 1.0, 0.1096], ["Si", 0.8333, 0.3333, 0.1096], ["Si", 0.0, 0.6667, 0.1096], ["Si", 0.0, 0.1667, 0.1096], ["C", 0.1667, 0.6667, 0.1234], ["C", 0.3333, 0.0, 0.1234], ["C", 0.1667, 0.1667, 0.1234], ["C", 0.3333, 0.5, 0.1234], ["C", 0.5, 0.8333, 0.1234], ["C", 0.5, 0.3333, 0.1234], ["C", 0.6667, 0.6667, 0.1234], ["C", 0.8333, 0.0, 0.1234], ["C", 0.6667, 0.1667, 0.1234], ["C", 0.8333, 0.5, 0.1234], ["C", 0.0, 0.8333, 0.1234], ["C", 0.0, 0.3333, 0.1234], ["Si", 0.1667, 0.6667, 0.1645], ["Si", 0.3333, 0.0, 0.1645], ["Si", 0.1667, 0.1667, 0.1645], ["Si", 0.3333, 0.5, 0.1645], ["Si", 0.5, 0.8333, 0.1645], ["Si", 0.5, 0.3333, 0.1645], ["Si", 0.6667, 0.6667, 0.1645], ["Si", 0.8333, 0.0, 0.1645], ["Si", 0.6667, 0.1667, 0.1645], ["Si", 0.8333, 0.5, 0.1645], ["Si", 0.0, 0.8333, 0.1645], ["Si", 0.0, 0.3333, 0.1645], ["C", 1.0, 0.5, 0.178], ["C", 0.1667, 0.8333, 0.178], ["C", 0.0, 0.0, 0.178], ["C", 0.1667, 0.3333, 0.178], ["C", 0.3333, 0.6667, 0.178], ["C", 0.3333, 0.1667, 0.178], ["C", 0.5, 0.5, 0.178], ["C", 0.6667, 0.8333, 0.178], ["C", 0.5, 1.0, 0.178], ["C", 0.6667, 0.3333, 0.178], ["C", 0.8333, 0.6667, 0.178], ["C", 0.8333, 0.1667, 0.178], ["Si", 1.0, 0.5, 0.2193], ["Si", 0.1667, 0.8333, 0.2193], ["Si", 0.0, 0.0, 0.2193], ["Si", 0.1667, 0.3333, 0.2193], ["Si", 0.3333, 0.6667, 0.2193], ["Si", 0.3333, 0.1667, 0.2193], ["Si", 0.5, 0.5, 0.2193], ["Si", 0.6667, 0.8333, 0.2193], ["Si", 0.5, 1.0, 0.2193], ["Si", 0.6667, 0.3333, 0.2193], ["Si", 0.8333, 0.6667, 0.2193], ["Si", 0.8333, 0.1667, 0.2193], ["C", 0.1667, 0.6667, 0.233], ["C", 0.3333, 0.0, 0.233], ["C", 0.1667, 0.1667, 0.233], ["C", 0.3333, 0.5, 0.233], ["C", 0.5, 0.8333, 0.233], ["C", 0.5, 0.3333, 0.233], ["C", 0.6667, 0.6667, 0.233], ["C", 0.8333, 0.0, 0.233], ["C", 0.6667, 0.1667, 0.233], ["C", 0.8333, 0.5, 0.233], ["C", 0.0, 0.8333, 0.233], ["C", 0.0, 0.3333, 0.233], ["H", 0.1667, 0.6667, 0.2563], ["H", 0.3333, 0.0, 0.2563], ["H", 0.1667, 0.1667, 0.2563], ["H", 0.3333, 0.5, 0.2563], ["H", 0.5, 0.8333, 0.2563], ["H", 0.5, 0.3333, 0.2563], ["H", 0.6667, 0.6667, 0.2563], ["H", 0.8333, 0.0, 0.2563], ["H", 0.6667, 0.1667, 0.2563], ["H", 0.8333, 0.5, 0.2563], ["H", 0.0, 0.8333, 0.2563], ["H", 0.0, 0.3333, 0.2563], ["O", 0.3446, 0.3112, 0.7557], ["O", 0.8529, 0.0592, 0.9126], ["O", 0.669, 0.8328, 0.6334], ["Hf", 0.6841, 0.6588, 0.66], ["O", 0.1524, 0.4944, 0.6784], ["O", 0.8194, 0.6626, 0.6309], ["O", 0.9196, 0.5224, 0.7345], ["O", 0.1701, 0.7929, 0.9643], ["O", 0.2264, 0.794, 0.79], ["O", 0.5564, 0.8844, 0.7999], ["Sr", 0.9363, 0.8876, 0.8469], ["Hf", 0.5222, 0.3057, 0.6645], ["O", 0.6403, 0.3948, 0.7677], ["O", 0.3692, 0.3487, 0.6834], ["Hf", 0.6089, 0.5124, 0.8715], ["O", 0.4805, 0.2865, 0.8949], ["Hf", 0.6393, 0.1186, 0.7119], ["Hf", 0.9291, 0.3762, 0.76], ["O", 0.6623, 0.3352, 0.6327], ["O", 0.9875, 0.1725, 0.6824], ["O", 0.672, 0.5108, 0.6878], ["O", 0.5015, 0.9676, 0.7408], ["Hf", 0.165, 0.2792, 0.775], ["O", 0.6367, 0.6091, 0.9101], ["Sr", 0.2074, 0.9872, 0.6821], ["Hf", 0.9461, 0.2196, 0.8387], ["O", 0.8452, 0.2882, 0.8648], ["O", 0.6328, 0.1533, 0.9129], ["O", 0.5259, 0.1343, 0.806], ["Hf", 0.9935, 0.4959, 0.8763], ["O", 0.9811, 0.4984, 0.9655], ["O", 0.2453, 0.4854, 0.7946], ["Hf", 0.4328, 0.955, 0.7807], ["O", 0.8325, 0.166, 0.9635], ["O", 0.4996, 0.5065, 0.9652], ["Hf", 0.4545, 0.2619, 0.7881], ["O", 0.9545, 0.2367, 0.7954], ["O", 0.4624, 0.9343, 0.8608], ["O", 0.7856, 0.0028, 0.8367], ["Hf", 0.4689, 0.1595, 0.9337], ["O", 0.1694, 0.8278, 0.6315], ["Hf", 0.5415, 0.672, 0.9388], ["O", 0.6363, 0.6936, 0.8498], ["Sr", 0.0782, 0.9138, 0.9354], ["O", 0.805, 0.516, 0.8778], ["Sr", 0.5019, 0.5201, 0.7304], ["O", 0.7696, 0.1837, 0.7467], ["Hf", 0.1426, 0.6708, 0.6594], ["O", 0.5284, 0.8186, 0.9139], ["O", 0.3344, 0.6636, 0.6327], ["Sr", 0.7811, 0.4996, 0.9329], ["O", 0.1158, 0.6919, 0.8512], ["O", 0.0066, 0.0468, 0.9643], ["Hf", 0.3168, 0.4707, 0.6612], ["O", 0.3204, 0.8206, 0.6807], ["O", 0.0535, 0.4228, 0.914], ["Hf", 0.02, 0.2124, 0.9353], ["O", 0.9681, 0.506, 0.7953], ["O", 0.2121, 0.0041, 0.8623], ["O", 0.9223, 0.7721, 0.8], ["O", 0.8459, 0.6951, 0.9631], ["O", 0.7939, 0.2936, 0.6883], ["Hf", 0.4914, 0.8424, 0.6611], ["Hf", 0.4127, 0.51, 0.8212], ["Hf", 0.67, 0.0123, 0.9325], ["O", 0.3062, 0.2875, 0.8119], ["O", 0.3562, 0.177, 0.635], ["O", 0.0496, 0.0547, 0.7755], ["O", 0.6309, 0.3126, 0.9638], ["O", 0.4997, 0.4998, 0.6328], ["O", 0.1573, 0.3591, 0.9651], ["O", 0.0914, 0.3608, 0.745], ["Hf", 0.2619, 0.2129, 0.8753], ["O", 0.6673, 0.8409, 0.9642], ["Hf", 0.1622, 0.6049, 0.8141], ["O", 0.8441, 0.1615, 0.633], ["Hf", 0.1553, 0.6073, 0.9425], ["O", 0.0132, 0.7069, 0.6812], ["O", 0.0575, 0.8475, 0.7322], ["Hf", 0.5699, 0.8458, 0.8415], ["O", 0.3223, 0.1462, 0.9641], ["O", 0.3176, 0.9826, 0.9134], ["O", 0.9996, 0.4923, 0.6323], ["O", 0.3722, 0.6678, 0.8354], ["Hf", 0.9541, 0.3236, 0.6648], ["Hf", 0.732, 0.5848, 0.7881], ["O", 0.1155, 0.6918, 0.9068], ["O", 0.9938, 0.9944, 0.633], ["Hf", 0.0995, 0.8979, 0.773], ["Sr", 0.7889, 0.9882, 0.7745], ["O", 0.167, 0.3414, 0.632], ["O", 0.5045, 0.9844, 0.6319], ["O", 0.1657, 0.1825, 0.9123], ["O", 0.0951, 0.4411, 0.846], ["O", 0.7568, 0.6764, 0.7474], ["O", 0.4865, 0.1535, 0.6925], ["O", 0.311, 0.0557, 0.7716], ["O", 0.8252, 0.824, 0.6843], ["O", 0.6658, 0.9823, 0.6849], ["Hf", 0.2667, 0.864, 0.8772], ["Hf", 0.856, 0.9996, 0.6617], ["O", 0.0772, 0.1575, 0.854], ["O", 0.5957, 0.4382, 0.8258], ["O", 0.3456, 0.6594, 0.963], ["O", 0.3872, 0.4276, 0.864], ["Sr", 0.6017, 0.2003, 0.8587], ["Hf", 0.8849, 0.6628, 0.7164], ["O", 0.5581, 0.6052, 0.7887], ["O", 0.495, 0.6575, 0.6782], ["O", 0.5104, 0.0135, 0.9629]]}, "definitions": "The barrier for holes is the channel's valence edge less the insulator's, and that for electrons is the insulator's conduction edge less the channel's. By our own rule, the glass's valence edge passes over one filled level for every 20 anions, which in oxides usually puts it 0.2 to 0.7 eV under the highest, and with nitrogen can put it further. Its conduction edge passes over up to as many empty levels that are spread over fewer than ten atoms.", "run_times": ["r²SCAN and HSE06 on the channel's crystal (8 atoms): 8 s on 16 vCPUs (Intel Xeon).", "melt, quench and vibrations of the glass with PET-MAD, 6 runs (98 atoms): 1,876 to 2,606 s each on 4 vCPUs (AMD EPYC).", "r²SCAN relaxation of the glass in the DFT code, 6 runs (98 atoms): 123 to 429 s each on 16 vCPUs (AMD EPYC, Intel Xeon).", "levels of the glass in the DFT code, once with HSE06 and twice with dielectric-dependent PBE0, 6 runs (98 atoms): 647 to 1,351 s each on 16 vCPUs (AMD EPYC, Intel Xeon).", "melt and quench of the insulator on the channel with PET-MAD, 10 runs (278 atoms): 771 to 1,670 s each on 16 vCPUs (AMD EPYC, Intel Xeon).", "r²SCAN relaxation of the stack in the DFT code, 10 runs (374 atoms): 268 to 513 s each on 16 vCPUs (AMD EPYC, Intel Xeon)."]}